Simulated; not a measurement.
{"film": "amorphous In–Ga–Zn oxide (In:Ga:Zn = 1:3:6)", "defect": "one added H", "method": "Plane-wave PAW DFT in VASP 6.6.1, with the potentials In_d, Ga_d_GW, Zn, O and H, at 450 eV, in a periodic amorphous cell of about 72 metal atoms, made self-consistent at the one k-point (¼, ¼, ¼). Each run begins with a rough one in PBEsol, which in a charged cell gives a BRMIX warning, as it starts from neutral atoms. Every run is a single point at a structure that r²SCAN relaxed in our DFT code, in a cell that a learned potential had quenched. A defect's structure is a minimum from a search about one site. It needn't be the lowest there, nor its charge the stable one. The cell has one defect for about 100 O, and a uniform background cancels any charge. Its O are matched to the perfect film's by the least movement, which also names any vacant site, and a distance from the defect is from the nearest of that site and its H. r²SCAN and LAK are meta-GGAs, and HSE06 is a screened hybrid. A shift is a core electron's binding energy, as XPS sees it, less its element's mean in the perfect cell. An initial-state shift has no hole, and is that of the depth of r²SCAN's 1s level, for the metals too. A shift with the hole comes from the cost in total energy of taking an electron from one atom's O 1s, In 3d, Ga 2p or Zn 2p shell and out of the cell, while the valence electrons relax, without spin, and the atoms and the other core electrons are held. That cost less the 1s level's depth is set against its mean over eight O, or two atoms of that metal, drawn at random from the perfect cell, and the difference is added to the initial-state shift. A defect's cell is aligned with the perfect one on the levels of the half of the atoms that lie furthest from the defect. The atoms described are any hydroxyl's O, the nearest metal to any H on metal and, where electrons are trapped, the nearby metal or pair of metals whose spheres gain most s electrons in r²SCAN. Beside an H, those must also match the metals that hold the electrons in our DFT code. If that leaves no O or no metal, the most changed one is added, which is that within 4 Å whose 1s level the defect moves most, up or down. In, Ga and Zn count as bonded to O within 2.65, 2.35 and 2.5 Å, and to H within 2.45, 2.2 and 2.25, and H to O within 1.3.", "film's_making": "The film is modelled by 8 cubic, periodic and stoichiometric cells of 154 atoms, with no surface and no hydrogen of their own. A learned potential cooled each from a melt, at 10 K/ps from 1,900 to 700 K, at no pressure. r²SCAN relaxed the cells to zero pressure, though a cube keeps a shear stress of about 1 GPa, and aged them: it put a vacancy (neutral, and +2) or a proton at each O, or a hydride beside each metal atom, relaxed, undid that and relaxed again, and kept any form that was over 0.04 eV lower with no O–O or metal–metal bond. A wider search can still find lower ones. A sputtered or ALD film isn't made so, and its structure may differ.", "known_errors": "An initial-state shift can have the wrong sign beside a defect: in our first 450 or so defects, r²SCAN's hole added 0.4 to 1.0 eV at a hydroxyl, and took 0.3 to 1.0 eV from a metal with trapped electrons, 0.2 ± 0.1 from a hydride's metal and 0.1 ± 0.2 from an O beside a vacancy. Beside a charged defect that was alone, with no free carriers, the shifts would be roughly 0.2 eV higher for each positive charge and lower for each negative one, which can be 100% of them, and that isn't added. The few drawn atoms leave the zero of the shifts with a hole unsure by about 0.04 eV, or 8% of a shift of 0.5 eV. In five defects' cells, a cutoff of 600 eV or four k-points moved r²SCAN's shifts by at most 0.01 eV, or 2% of their mean size. Between gases, such shifts were within about 5% of those of PySCF with all electrons, though each metal had only two or three gases. No larger cell was tried, and no second code has repeated a film.", "lab_check": "Against hydroxyls' measured O 1s shifts in eight crystalline hydroxides and oxyhydroxides, r²SCAN's were 14% (0.16 eV) off on average, mostly too small, which passes our bar of 25%. LAK's and HSE06's were 12% off. In amorphous InGaZnO₄, ZnGa₂O₄ and ZnAl₂O₄, seven separations of O 1s from a metal's line, less the same in that metal's own oxide, were 92% (0.23 eV) off in r²SCAN, which misses that bar, though the sources themselves scatter by 0.1 to 0.3 eV. The shifts of metal–metal bonds in GaSe and InSe had the right sign and were 33% too small, but are too few for a test. No shift at a vacancy or a hydride was checked.", "series": "XPS shifts: added H atoms in amorphous In–Ga–Zn oxide (In:Ga:Zn = 1:3:6)", "cell": {"name": "cell 6, site 96", "atoms_with_no_defect": "In7 Ga21 Zn42 O84", "side_Å": 12.43, "film's_density_g/cm³": 5.44}, "charge": "+1", "hydrogen_is": "a hydroxyl", "atoms_within_4_Å_of_the_defect_or_described_below,_by_their_numbers_in_this_cell,_xyz_in_Å": "H 154: 0.00 0.00 0.00; O 93: -0.97 -0.22 -0.05; O 149: 1.50 0.94 -0.06; Zn 51: -1.64 1.54 -0.63; Zn 40: 1.60 0.03 -1.83; Zn 30: -1.64 0.15 1.88; O 102: 0.97 -1.89 -1.40; Zn 49: 0.77 2.29 1.07; In 1: -1.05 -2.36 -0.98; O 115: -0.23 1.38 2.61; In 4: 1.79 -2.33 0.55; O 94: 2.14 -0.50 2.11; O 148: 0.32 0.83 -3.00; O 74: -0.64 3.09 0.03; O 96: -0.24 -3.03 0.96; Ga 22: 3.20 0.55 0.61; O 72: -2.74 1.60 1.07; Ga 26: 1.15 0.33 3.43; O 144: 3.49 -1.18 -0.05; O 146: -2.42 -1.38 2.68; O 107: -3.16 -2.22 -0.68; Ga 11: -1.42 1.12 -3.48; O 118: -2.31 2.29 -2.30", "about_this_form": ["The film doesn't go back once this defect is undone, so its changes include a lasting rearrangement."], "atoms": [{"line": "O 1s of atom 93", "is": "a hydroxyl's O", "neighbours_(and_how_many_O_each_metal_has)": "Zn at 1.97 Å (4 O), Zn at 2.07 Å (4 O), In at 2.34 Å (6 O); H at 0.993 Å", "from_the_defect_Å": 0.99, "in_the_perfect_film": "Zn at 1.97 Å (4 O), Zn at 1.97 Å (4 O), In at 2.20 Å (6 O), In at 2.37 Å (6 O)", "moved_from_there_Å": 0.6, "initial-state_shift_in_r²SCAN_eV": 0.8, "of_which_the_change_from_the_perfect_film_eV": 0.59, "shift_with_the_hole_eV": {"r²SCAN": 1.29, "LAK": 1.42, "HSE06": 1.3}}, {"line": "Zn 2p of atom 40", "is": "the most changed metal within 4 Å", "neighbours": "O at 1.91, 1.99, 2.00 and 2.07 Å; nearest metal Ga at 2.96 Å", "from_the_defect_Å": 2.43, "in_the_perfect_film": "O at 1.93, 1.97, 2.10, 2.14 and 2.41 Å; nearest metal Zn at 2.72 Å", "moved_from_there_Å": 0.76, "initial-state_shift_in_r²SCAN_eV": -0.38, "of_which_the_change_from_the_perfect_film_eV": -0.66, "shift_with_the_hole_eV": {"r²SCAN": -0.33, "LAK": -0.33, "HSE06": -0.35}}], "other_atoms_within_4_Å": {"columns": "the atom (and its neighbours), its distance from the defect in Å, its initial-state shift in r²SCAN, and the change in that from the perfect film, in eV", "rows": ["O 149 (GaZn2, was GaZn3) 1.77 -0.50 -0.22", "Zn 51 (4 O) 2.34 0.43 0.14", "Zn 30 (4 O) 2.50 0.32 0.17", "O 102 (In2Zn2) 2.55 -0.32 0.21", "Zn 49 (4 O) 2.65 0.07 -0.29", "In 1 (6 O) 2.77 -0.17 0.10", "O 115 (Ga2Zn2) 2.96 0.73 -0.10", "In 4 (6 O) 2.99 -0.49 -0.51", "O 94 (InGa2Zn) 3.05 -0.19 -0.83", "O 148 (GaZn2, was GaZn3) 3.13 -0.46 -0.91", "O 74 (Zn4) 3.15 -0.16 -0.07", "O 96 (In3, was In3Zn) 3.19 -0.45 -0.13", "Ga 22 (5 O, was 4 O) 3.30 -0.39 -0.47", "O 72 (GaZn3, was GaZn2) 3.35 0.21 0.53", "Ga 26 (4 O) 3.64 -0.16 -0.32", "O 144 (InGa2, was InGa2Zn) 3.69 -0.38 -0.37", "O 146 (InZn3) 3.87 0.58 0.30", "O 107 (InGaZn2) 3.92 0.39 0.24", "Ga 11 (4 O) 3.92 -0.09 -0.19", "O 118 (GaZn3, was GaZn2) 3.98 0.78 0.89"]}, "initial-state_shifts_in_r²SCAN_of_the_cell's_83_O_other_than_a_hydroxyl's": {"mean_change_from_the_perfect_film_of_the_12_within_4_Å_eV": -0.04, "greatest_eV": {"here": 0.78, "at_the_same_sites_in_the_perfect_film": 1.05}, "number_over_+0.8_eV": {"here": 0, "at_the_same_sites_in_the_perfect_film": 3}}, "rough_addition_to_the_shifts_beside_the_defect_if_it_were_alone,_with_no_background_or_free_carriers,_as_a_point_charge_in_the_film's_calculated_static_permittivity_eV": 0.23, "mean_seconds_for_one_hole_on_16_vCPUs,_with_the_last_two_starting_from_r²SCAN's_orbitals": {"the start in PBEsol": 280, "r²SCAN": 338, "LAK": 493, "HSE06": 2836}, "run_times": ["r²SCAN ground state, with core levels and field gradients, in VASP, 2 runs (154 to 155 atoms): 362 to 434 s each on 16 vCPUs (Intel Xeon).", "single points with a core hole in r²SCAN, then LAK, then HSE06, in VASP, 2 runs (155 atoms): 3,592 to 4,306 s each on 16 vCPUs (AMD EPYC).", "LAK ground state, with core levels and field gradients, in VASP (155 atoms): 537 s on 16 vCPUs (Intel Xeon).", "HSE06 ground state, with core levels and field gradients, in VASP (155 atoms): 3,530 s on 16 vCPUs (AMD EPYC)."]}